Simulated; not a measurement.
{"formula": "RbNb2PSe10", "space_group": "Pc", "property": "orbital make-up of the electronic states", "method": {"name": "r²SCAN+rVV10, with Löwdin's projections of the states", "program": "our DFT code", "known_error": "In our tests on 61 crystals, our DFT code and VASP agreed within 0.05 eV on a centre and 1 point on a share nine times in ten, but another choice of orbitals often changes a share by 10 to 60% of itself, and typically moves a centre by 0.1 eV, or by 0.3 for an early metal's d and 0.7 for a metal's p."}, "notes": ["Our DFT code projects the states on free atoms' orbitals, made orthogonal by Löwdin's method, and our own script averages over energy, so counts and shares are approximate.", "A shell's centre is the mean energy of the middle 80% of its filled states, over all its element's atoms, and its marks are the means around their 10% and 90% points. Its count includes its share of the bonds, so a formally empty shell has one too.", "Energies are from the valence-band top, and states are counted down to −17 eV. A shell may have gaps between its marks, so its centre is a mean and needn't be a level. Weight in a distant band can pull a mark far out, and the centre too.", "The shares of the highest filled and the lowest empty state are means over any states that are degenerate with them. Those within 0.3 eV can differ, since a flatter band nearby can outweigh that state.", "The rest of the states lies in shells that aren't named, such as most elements' outer s, or in no orbital, as between the atoms. Most metals' empty p shells aren't projected on, so their neighbours' counts and shares take in part of that weight.", "These states are calculated without spin–orbit coupling, which would split Rb 4p and Se 4p.", "The remaining notes are on the crystal's structure and ground state.", "The gap in r²SCAN+rVV10 is typically 20 to 30% too narrow, by our tests."], "structure": {"cell": {"a": 7.362, "b": 7.817, "c": 13.591, "beta": 106.35}, "sites": [["Rb", "2a", 0, 0.0159, 0], ["Nb", "2a", 0.4416, 0.4367, 0.2689], ["Nb", "2a", 0.4509, 0.4426, 0.9757], ["P", "2a", 0.5949, 0.0901, 0.1479], ["Se", "2a", 0.1828, 0.3579, 0.3588], ["Se", "2a", 0.1836, 0.3598, 0.8105], ["Se", "2a", 0.1858, 0.4416, 0.0834], ["Se", "2a", 0.384, 0.0955, 0.236], ["Se", "2a", 0.399, 0.3299, 0.6164], ["Se", "2a", 0.4612, 0.0848, 0.9795], ["Se", "2a", 0.6983, 0.3418, 0.4427], ["Se", "2a", 0.7073, 0.3578, 0.164], ["Se", "2a", 0.7199, 0.3827, 0.8832], ["Se", "2a", 0.8049, 0.1053, 0.7009]], "relaxed_in": "r²SCAN+rVV10", "starting_structure": "a measured one from the Crystallography Open Database"}, "values": {"filled_shells": {"Rb 4p": {"electrons_per_atom": 6.0, "centre_eV": -11.38, "lower_mark_eV": -11.5, "upper_mark_eV": -11.3}, "Nb 4d": {"electrons_per_atom": 4.1, "centre_eV": -2.79, "lower_mark_eV": null, "upper_mark_eV": -0.3}, "P 3p": {"electrons_per_atom": 3.0, "centre_eV": null, "lower_mark_eV": null, "upper_mark_eV": -3.8}, "Se 4p": {"electrons_per_atom": 4.3, "centre_eV": -3.29, "lower_mark_eV": -6.2, "upper_mark_eV": -1.1}}, "shares_within_0.3_eV_of_the_valence_band_top_percent": {"Nb 4d": 64, "Se 4p": 33, "the rest": 3}, "shares_within_0.3_eV_of_the_conduction_band_bottom_percent": {"Se 4p": 69, "Nb 4d": 19, "P 3p": 1, "the rest": 10}, "shares_of_the_highest_filled_state_percent": {"Nb 4d": 63, "Se 4p": 34, "the rest": 3}, "shares_of_the_lowest_empty_state_percent": {"Se 4p": 73, "Nb 4d": 10, "P 3p": 2, "the rest": 15}}, "ground_state": {"method": "r²SCAN+rVV10", "program": "our DFT code", "energy_above_hull_meV_per_atom": 2, "magnetic_order": "none"}, "notes_on_the_results": {"notes": ["Part of P 3p lies far down, among the s bands, which pull its lower mark down to −13.5 eV, and can pull its centre too, which comes out at −7.13 eV, so neither is given as a value.", "Part of Nb 4d lies far down, among the s bands, which pull its lower mark down to −8.7 eV, so that isn't given as a value.", "The highest energy at which Rb 4p holds most of the states is −11.32 eV, and the next band begins 2.00 eV above that."]}, "run_times": {"this_property": ["Our DFT code, r²SCAN+rVV10 single point with density of states (28 atoms, 48 k-points, 280-point k-mesh for the density of states): 4.3 min on 16 vCPUs (AMD EPYC)."]}}